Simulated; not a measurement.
{"formula": "InGeSbO6", "space_group": "P4_2nm", "property": "relaxed structure and formation energy", "method": {"name": "r²SCAN", "program": "dft", "known_error": "On oxides and halides in our tests, it missed measured formation enthalpies by 0.07 eV per atom and volumes by 1% on average. Its competing phases and elements may have used any of our builds. Put on one zero, their energies agreed within 0.13 meV per atom in nine of ten, but about one magnetic run in fifty ended in another state."}, "notes": ["A learned potential took the relaxation's first steps, and DFT finished it. No distortion of lower symmetry was looked for, except any that an order of spins or orbitals brings, so the crystal may be unstable against one.", "The values with spin–orbit coupling rest on a further run, with no atom moved. All the others leave it out.", "The hull is built from a list of measured and predicted phases of these elements, in the same method. Most of those were relaxed by a learned potential and then loosely by DFT, which in a few left the potential's cell as it was.", "A label such as O1 counts that element's sites, in the structure's order.", "Our list of phases has no other structure of this formula, so none was compared.", "The gap of an oxide of Zn, Cd, In or tetravalent Sn in r²SCAN is often half the real one."], "values": {"formation_energy_eV_per_atom": -1.709, "energy_above_hull_meV_per_atom": 46, "cohesive_energy_eV_per_atom": 4.58, "band_gap_eV": 1.53, "gap_is_direct": true, "least_direct_gap_eV": 1.53, "density_g_per_cm3": 6.69, "volume_Å3_per_atom": 11.17, "magnetic_order": "none", "formation_energy_with_spin_orbit_eV_per_atom": -1.703, "band_gap_with_spin_orbit_eV": 1.53, "least_direct_gap_with_spin_orbit_eV": 1.53, "dimensions_of_bonding": 3, "is_polar": true, "nearest_neighbours_Å": {"Ge–O": 1.91, "Sb–O": 1.99, "In–O": 2.11}, "neighbours": {"In": "6 O (2 at 2.11, 2 at 2.13 and 2 at 2.14 Å) [InO₆ octahedron, angles 76 to 102°]", "Ge": "6 O (4 at 1.91 and 2 at 1.92 Å) [GeO₆ octahedron, angles 77 to 98°]", "Sb": "6 O (2 at 1.99 and 4 at 2.00 Å) [SbO₆ octahedron, angles 73 to 100°]", "O1": "1 Ge at 1.91 Å, 1 Sb at 2.00 Å and 1 In at 2.11 Å", "O2": "1 Ge at 1.91 Å, 1 Sb at 2.00 Å and 1 In at 2.13 Å", "O3": "1 Ge at 1.92 Å, 1 Sb at 1.99 Å and 1 In at 2.14 Å"}, "shortest_distances_of_other_pairs_Å": {"In–Ge": 3.07, "In–Sb": 3.08, "Ge–Sb": 3.1}, "lowest_mixture_of_other_formulas": [{"formula": "InSbO4", "space_group": "P2_1/c", "share_of_atoms": 0.667, "formation_energy_eV_per_atom": -1.723, "structure_is_from": "Alexandria"}, {"formula": "GeO2", "space_group": "P4_2/mnm", "share_of_atoms": 0.333, "formation_energy_eV_per_atom": -1.818, "structure_is_from": "the Materials Project"}], "energy_above_that_mixture_meV_per_atom": 46}, "structure": {"cell": {"a": 4.662, "c": 9.251}, "sites": [["In", "2a", 0, 0, 0], ["Ge", "2a", 0, 0, 0.332], ["Sb", "2a", 0, 0, 0.667], ["O", "4c", 0.1801, 0.1801, 0.4937], ["O", "4c", 0.1976, 0.1976, 0.1817], ["O", "4c", 0.2089, 0.2089, 0.8224]], "relaxed_in": "r²SCAN", "before_relaxation": {"source": "a calculated one from the Alexandria database", "space_group": "P4_2nm", "cell": {"a": 4.731, "c": 9.374}, "sites": [["In", "2a", 0, 0, 0], ["Ge", "2a", 0, 0, 0.332], ["Sb", "2a", 0, 0, 0.667], ["O", "4c", 0.1798, 0.1798, 0.4938], ["O", "4c", 0.1969, 0.1969, 0.1812], ["O", "4c", 0.2076, 0.2076, 0.8227]]}}, "notes_on_the_results": {"notes": ["Through its 6 O, In shares edges with 1 Ge and 1 Sb, and corners with 4 Ge and 4 Sb. Through its 6 O, Ge shares edges with 1 In and 1 Sb, and corners with 4 In and 4 Sb. Through its 6 O, Sb shares edges with 1 In and 1 Ge, and corners with 4 In and 4 Ge.", "The formation energy is relative to tetragonal In, diamond Ge, rhombohedral Sb and O₂ molecules.", "No moments survive from a start with parallel spins.", "The band gap is direct, at Γ."]}, "run_times": {"relaxation_and_ground_state": ["The learned potential PET-MAD, first guess at the structure, which DFT may not use (18 atoms): 13 s on 4 vCPUs (AMD EPYC).", "r²SCAN single point, 3 runs (18 atoms): from 10 s (36 k-points) to 26 s (192 k-points) on 4 vCPUs (AMD EPYC), summing to 57 s.", "r²SCAN relaxation (18 atoms, 75 k-points, 5 steps): 17 s on 4 vCPUs (AMD EPYC).", "r²SCAN single point with band energies (18 atoms, 75 k-points, bands at 58 k-points): 13 s on 16 vCPUs (AMD EPYC).", "r²SCAN single point with band energies (18 atoms, 75 k-points, bands at 3 k-points): 12 s on 4 vCPUs (AMD EPYC).", "r²SCAN+SOC single point with band energies (18 atoms, 36 k-points, bands at 9 k-points): 15 s on 16 vCPUs (AMD EPYC).", "Together these used 14 vCPU-minutes."]}}